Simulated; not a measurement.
{"formula": "Fr4NpO5", "space_group": "I4", "property": "Bader charges", "method": {"name": "r²SCAN+U (U = 1 eV on Np), with Bader's analysis of the density", "program": "our DFT code", "known_error": "In our tests on over 100 crystals, our DFT code's and VASP's mean charges of an element differed by 0.01 e in the median, and by about 0.3 e at most, in perchlorates, where our DFT code's match a calculation with all the electrons."}, "notes": ["Sites are numbered by element in the order of the structure's list, and are given only where an element's atoms differ by 0.05 e or more.", "A Bader charge is not an oxidation state: in a salt it's usually smaller, and in an alloy it also counts how the atoms share the space.", "Our own script averages the atoms' charges, and gives any maximum of the density on a bond between two like atoms of a non-metal or metalloid to those atoms.", "The values leave out spin–orbit coupling.", "The remaining notes are on the crystal's structure and ground state.", "Nearly all the compounds of Fr from which the hull is built are copies of like elements' compounds, so a missing competing phase is likelier than usual.", "The ground state's moments on neptunium are the spins alone, without the orbital moments that spin–orbit coupling brings. The real moments on neptunium, and their order, may be quite different, or they may vanish.", "With spin–orbit coupling a gap in r²SCAN+U is usually too narrow, so it needn't be nearer the real one than the gap without.", "r²SCAN+U can choose the wrong magnetic order, or give one to a crystal that really has none."], "caution": "The crystal's structure or ground state is in some doubt; see the notes after the results.", "values": {"mean_charges_e": {"Fr": 0.84, "Np": 2.69, "O": -1.21}, "charges_of_unlike_sites_e": {"O1": -1.29, "O2": -1.19}, "mean_basin_volumes_Å3": {"Fr": 38.6, "Np": 16.9, "O": 17.2}}, "structure": {"cell": {"a": 9.281, "c": 5.976}, "sites": [["Fr", "8c", 0.0991, 0.2987, 0], ["Np", "2a", 0, 0, 0.4764], ["O", "2a", 0, 0, 0.1273], ["O", "8c", 0.0731, 0.2024, 0.4964]], "relaxed_in": "r²SCAN+U (U = 1 eV on Np)", "starting_structure": "a guess, made by putting other elements into another crystal's structure, with its cell estimated from like compounds, by learned potentials and a fit to DFT's volumes"}, "ground_state": {"method": "r²SCAN+U", "program": "our DFT code", "energy_above_hull_meV_per_atom": 0, "magnetic_order": "ferromagnetic", "kind_of_order_is_decided_in_this_method": false}, "notes_on_the_results": {"notes": ["The remaining notes are on the crystal's structure and ground state.", "The magnetic order is undecided, since the lowest states are too close to rank with confidence.", "The gap depends on the order: in r²SCAN+U and on the same k-points, another state, with opposed spins and no net moment, has a gap that is 0.14 eV wider."]}, "run_times": {"this_property": ["Our DFT code, r²SCAN+U single point with Bader charges (10 atoms, 192 k-points, spin-polarised): 2.4 min on 4 vCPUs (Intel Xeon)."]}}